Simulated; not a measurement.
{"formula": "FeAs", "space_group": "Pnma", "property": "surface energy and work function", "of": {"face": "(1 0 0)", "terminations": ["As, with As at 0.48 Å beneath it as cut", "2 Fe, with As at 1.14 Å beneath it as cut"]}, "method": {"name": "r²SCAN on a slab", "program": "dft", "known_error": "In our r²SCAN tests on four faces of Fe and Ni, work functions were 0.25 to 1.0 eV too low, and Fe's mean surface energy matched measurement; other magnets' are untested."}, "notes": ["Those differ slightly, which adds to the error of any difference between the runs, and can by itself fail a check.", "The slab was started in the crystal's magnetic order, and no other was tried at the face.", "The surface stress is rough: in our test on one face of a metal, it went from 0.8 to 1.9 N/m with the mesh and the thickness.", "The moments are sizes, for each element's outermost atoms, however deep those lie. Each is within a sphere whose radius is about 0.4 of its atom's shortest bond, so a change in that bond at the face changes the value by that alone.", "The cut breaks 29.6 Fe–As (2.36 to 2.51 Å) and 9.9 Fe–Fe (2.82 Å) bonds per nm², for the two new faces together.", "The slab's two sides differ, so its energy and stress are their means, and any pair of numbers is in the order of the terminations.", "The slab is bare and stoichiometric. A learned potential (PET-OMat) chose its cut and starting positions, from which r²SCAN relaxed it, with its middle held. A reconstruction may have been missed, and no other thickness was tried.", "The remaining notes are on the crystal's structure and ground state.", "r²SCAN can give a metal moments that are too large, or that the real one lacks, and can choose the wrong order."], "structure": {"cell": {"a": 5.531, "b": 3.336, "c": 6.076}, "sites": [["Fe", "4c", 0.0042, 0.25, 0.2044], ["As", "4c", 0.2065, 0.25, 0.5744]], "relaxed_in": "r²SCAN", "starting_structure": "a measured one from the Crystallography Open Database", "slab": {"atoms": 16, "thickness_A": 11.1, "surface_cell": {"a": 3.34, "b": 6.08, "gamma": 90.0}}}, "values": {"mean_surface_energy_J_per_m2": 1.66, "work_function_eV": [5.11, 4.12], "mean_tensile_surface_stress_averaged_over_directions_N_per_m": 1.2, "outer_atoms_move_out_from_slab_middle_A": [{"As": 0.01}, {"Fe": -0.01}], "moment_within_spheres_of_topmost_atoms_μB": [{"Fe": 2.2}, {"Fe": 2.88}], "their_moment_within_spheres_in_the_crystal_μB": [{"Fe": 2.02}, {"Fe": 2.02}]}, "ground_state": {"method": "r²SCAN", "program": "dft", "energy_above_hull_meV_per_atom": 0, "magnetic_order": "antiferromagnetic"}, "notes_on_the_results": {"notes": ["Another cut of this face gives 1.6 J/m²."]}, "run_times": {"this_property": ["The learned potential PET-OMat, first guess at the structure, which DFT may not use (8 atoms): 10 s on 4 vCPUs (AMD EPYC).", "The learned potential PET-OMat, screening and relaxations of candidate slabs, 3 runs (at most 96 atoms): from 27 s (1 face) to 3.5 min (13 faces) on 16 vCPUs (AMD EPYC), summing to 4.7 min.", "r²SCAN relaxation in a fixed cell (24 atoms, 55 k-points, spin-polarised, cell with vacuum, 5 steps): 7 s on one H100 GPU.", "r²SCAN relaxation in a fixed cell, 3 runs (spin-polarised, cell with vacuum): from 81 s (16 atoms, 66 k-points, 5 steps) to 11 min (32 atoms, 42 k-points, 12 steps) on 16 vCPUs (AMD EPYC), summing to 15 min.", "r²SCAN single point, 2 runs (spin-polarised): 6 s (16 atoms, 990 k-points) and 8 s (24 atoms, 119 k-points, cell with vacuum) on one H100 GPU.", "r²SCAN single point, 5 runs (spin-polarised): from 49 s (8 atoms, 1,836 k-points) to 4.6 min (32 atoms, 90 k-points, cell with vacuum) on 16 vCPUs (AMD EPYC), summing to 12 min.", "r²SCAN single point (8 atoms, 1,904 k-points, spin-polarised): 12 min on 4 vCPUs (AMD EPYC 9R45).", "Together these used 9.3 vCPU-hours and 22 s of an H100.", "These runs were for 4 cuts of its faces together."]}}